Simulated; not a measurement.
{"formula": "MgO", "crystal": "MgO", "space_group": "Fm-3m", "property": "how much a point defect lowers the lattice thermal conductivity", "of": {"defect": "Al between the atoms", "charge": 1, "unpaired_electrons": 0, "masses_amu": {"Al": 27.0}, "1e20_per_cm3_as_percent_of_the_atoms": 0.092}, "series": ["Defects between the atoms in MgO, at a charge of +1, as scatterers of heat", "Al between the atoms in MgO, at each charge, as a scatterer of heat", "Al between the atoms in different crystals, at a charge of +1, as a scatterer of heat"], "method": {"programs": "VASP 6.6.1 for the forces, phono3py 4.13 for three-phonon scattering and the Boltzmann equation, FourPhonon 1.3 for four-phonon scattering, and our own scripts for the sum over the three lowest branches, isotope scattering (by Tamura's formula), relaxations, force constants and T-matrix", "steps": ["The defect's spin and starting structure were taken from a separate search of ours in VASP, among several structures. By that search's energies in r²SCAN, set against HSE06's band edges, this is its stable charge for Fermi levels from 4.82 to 6.49 eV above the valence-band top, in a gap of 6.54 eV.", "It was relaxed in r²SCAN in supercells of 64 and 216 sites, and from r²SCAN's structure in HSE06 and in PBEsol in 64, each at that method's own lattice constants, in a uniform background charge. Since one k-point can distort a defect in the small supercell, r²SCAN relaxed it there with 4 symmetric ones, and the force that one alone then leaves was taken out of the other two methods' relaxations. Its distances and stretching constants are given for the large supercell in r²SCAN, and for the small one in the other two.", "In each of those, force constants were calculated for the guest and its first neighbours, and for any far-moved or spin-bearing atoms and their neighbours, by moves of ±0.02 Å, with symmetry used for equivalent atoms. In r²SCAN's small supercell that was done for the nearest 19 atoms, out to about the second neighbours, and every method takes the outer ones' part from there. HSE06 and PBEsol take the change from the small supercell to the large one from r²SCAN. Further out, to about 8 Å, the change in the force constants comes from the defect's strain and the pure crystal's third-order constants.", "Each phonon's rate of scattering is the T-matrix's, which holds to all orders for one defect in an endless crystal (after Mingo and others, 2010). It's averaged over the defect's orientations, multiplied by the concentration, and added to the phonon's other rates. A rate that is given for a frequency is a weighted mean over the phonons within about 12% of it, each scaled to it as the fourth power (or within about 20% and as the square, for the pure crystal's). So near a sharp resonance it can be far from the rate at that very frequency. Mass and bonds interfere, so their separate parts don't add up to the whole. A resonance here is a frequency at which one scattering channel's phase shift rises through an odd multiple of π/2, where that channel scatters as strongly as it can. It may be sharp or very broad, and is counted only if the shift goes on by at least 0.1π before it falls back. The shifts are found with the crystal's spectrum smoothed over about 0.2% of its highest frequency, so a resonance that needs a sharper feature of that spectrum, such as a flat band's edge, isn't counted. In 200 tests on coarser grids of frequencies and wavevectors, 96% gave the same result within 3%. In the others the lowest resonance moved by up to 60%, or was found on only one grid.", "The pure crystal was relaxed in each method, at 0 K and with no thermal expansion. HSE06's was relaxed in r²SCAN with the hybrid's change in the forces and stress added, as found in a supercell of 64 atoms.", "Its harmonic force constants come from moving each atom by ±0.02 Å, in r²SCAN in a supercell of 216 atoms. HSE06's and PBEsol's are those, plus the method's own difference from r²SCAN in 64 atoms. Each supercell has one k-point, away from Γ, and a cutoff of 420 eV. The dipoles' long-range part has VASP's Born charges in PBEsol, and the electronic permittivity in r²SCAN from our DFT code. It's multiplied by 1.01 in HSE06 and 0.92 in PBEsol, as fitted to their distant force constants.", "Its third- and fourth-order constants were fitted to the forces in small, randomly shaken supercells, in r²SCAN and in PBEsol. HSE06 has no fit of its own. It takes r²SCAN's, with the third order multiplied by 0.98, the ratio of the two methods' cubic forces in one shaken supercell.", "The conductivity is the lattice's alone, with three-phonon, four-phonon and natural isotope scattering, and is a mean over directions unless one is named. Relaxation times were summed over a mesh of 29,791 wavevectors, except in the three lowest branches, which our own script summed over 6,000 distinct ones that crowd towards Γ. There the three- and four-phonon rates are interpolated, with the three-phonon ones near Γ calculated on meshes two and four times as fine. For longer waves than were calculated, both are taken to fall as the square of the frequency. What the full solution of the Boltzmann equation adds to the relaxation times' result was taken from a mesh of 9,261 wavevectors, and the tunnelling between branches was added."], "known_error": "This method missed our pass mark against measurements at 300 K. For 11 impurities that give few free carriers, r²SCAN's added thermal resistivity is typically off by a factor of 1.6, either way, where the mark was 1.5. The worst three are off by 2.5 to 3, and the conductivity itself typically by 22%. Of 21 pairs of their samples that differ clearly, 15 are in the right order. A twelfth impurity gave no result. No oxide or interstitial is in that check. It's much worse for dopants that give free carriers. For five in Si, 3C-SiC and GaN, the measured added resistivity is typically four times r²SCAN's, and can be far more, probably because the carriers' own scattering is left out. So these values aren't those of a crystal with that many free carriers. The change in the force constants is cut off beyond the nearest atoms, in every method alike. Against r²SCAN's own forces for a frozen sound wave, on ten dopants, that put the bonds' part of the scattering off by about 10% in the middle of the acoustic band, and by a typical factor of 1.5 (2.7 at worst) at the lowest frequencies tested, either way. Against published calculations of 12 defects, r²SCAN's added resistivity is within 40% for nine. For three shallow dopants it's about two to four times smaller than theirs, which we haven't explained."}, "results": {"r²SCAN": {"mean_conductivity_at_300_K_without_free_carriers_W_per_m_K": {"pure": 50.4, "1e17 per cm³": 50.3, "1e18 per cm³": 49.8, "1e19 per cm³": 45.3, "1e20 per cm³": 27.5, "1e21 per cm³": 9.57}, "defects_per_cm3_that_lower_it_by": {"a tenth": 9.9e+18, "half": 1.3e+20}, "with_1e20_defects_per_cm3": {"fall_at_300_K_percent": 45, "added_thermal_resistivity_at_300_K_m_K_per_kW": 16, "conductivity_at_300_K_with_part_of_the_scattering_W_per_m_K": {"the change of the bonds alone, as if the guest had no mass": 27.3}, "other_conductivities_W_per_m_K": {"at 200 K": {"pure": 81.8, "with_defects": 35.7}, "at 400 K": {"pure": 36.0, "with_defects": 22.5}, "at 600 K": {"pure": 22.3, "with_defects": 16.2}, "with boundaries that limit free paths to 20 nm, at 300 K": {"pure": 19.7, "with_defects": 13.1}, "with boundaries that limit free paths to 100 nm, at 300 K": {"pure": 32.9, "with_defects": 18.2}, "with boundaries that limit free paths to 1000 nm, at 300 K": {"pure": 44.2, "with_defects": 23.1}}, "below_which_half_of_the_heat_is_carried_by_relaxation_times_at_300_K": {"frequency_THz": {"pure": 6.9}, "free_path_nm": {"pure": 33}}, "mean_scattering_rates_of_phonons_at_300_K_per_ns": {"2 THz": {"by_the_defects": 9.0, "by_their_bonds_alone": 8.9, "in_the_pure_crystal": 55}, "3 THz": {"by_the_defects": 85, "by_their_bonds_alone": 77, "in_the_pure_crystal": 140}, "4 THz": {"by_the_defects": 380, "by_their_bonds_alone": 350, "in_the_pure_crystal": 300}, "6 THz": {"by_the_defects": 280, "by_their_bonds_alone": 300, "in_the_pure_crystal": 330}, "8 THz": {"by_the_defects": 300, "by_their_bonds_alone": 290, "in_the_pure_crystal": 370}, "12 THz": {"by_the_defects": 320, "by_their_bonds_alone": 320, "in_the_pure_crystal": 540}}}, "lowest_resonance": {"frequency_THz": 3.9}, "the_guest's_neighbours": [{"to": "3 O", "distance_Å": 1.8, "stretching_constant_eV_per_Å2": 12.5}, {"to": "1 Mg", "distance_Å": 2.23, "stretching_constant_eV_per_Å2": 15.4}], "principal_stiffnesses_against_moving_that_atom_alone_eV_per_Å2": {"Al": [21.7, 21.7, 30.3]}}, "HSE06": {"mean_conductivity_at_300_K_without_free_carriers_W_per_m_K": {"pure": 51.2, "1e17 per cm³": 51.2, "1e18 per cm³": 50.6, "1e19 per cm³": 46.0, "1e20 per cm³": 27.7, "1e21 per cm³": 9.47}, "defects_per_cm3_that_lower_it_by": {"a tenth": 9.7e+18, "half": 1.2e+20}, "with_1e20_defects_per_cm3": {"fall_at_300_K_percent": 46, "added_thermal_resistivity_at_300_K_m_K_per_kW": 17, "conductivity_at_300_K_with_part_of_the_scattering_W_per_m_K": {"the change of the bonds alone, as if the guest had no mass": 27.5}, "other_conductivities_W_per_m_K": {"at 200 K": {"pure": 83.3, "with_defects": 35.7}, "at 400 K": {"pure": 36.7, "with_defects": 22.8}, "at 600 K": {"pure": 22.6, "with_defects": 16.4}, "with boundaries that limit free paths to 20 nm, at 300 K": {"pure": 19.8, "with_defects": 13.1}, "with boundaries that limit free paths to 100 nm, at 300 K": {"pure": 33.2, "with_defects": 18.2}, "with boundaries that limit free paths to 1000 nm, at 300 K": {"pure": 44.8, "with_defects": 23.1}}, "below_which_half_of_the_heat_is_carried_by_relaxation_times_at_300_K": {"frequency_THz": {"pure": 6.8}, "free_path_nm": {"pure": 34}}, "mean_scattering_rates_of_phonons_at_300_K_per_ns": {"2 THz": {"by_the_defects": 11, "by_their_bonds_alone": 11, "in_the_pure_crystal": 53}, "3 THz": {"by_the_defects": 110, "by_their_bonds_alone": 100, "in_the_pure_crystal": 130}, "4 THz": {"by_the_defects": 390, "by_their_bonds_alone": 360, "in_the_pure_crystal": 290}, "6 THz": {"by_the_defects": 310, "by_their_bonds_alone": 320, "in_the_pure_crystal": 330}, "8 THz": {"by_the_defects": 290, "by_their_bonds_alone": 290, "in_the_pure_crystal": 370}, "12 THz": {"by_the_defects": 320, "by_their_bonds_alone": 320, "in_the_pure_crystal": 540}}}, "lowest_resonance": {"frequency_THz": 3.8}, "the_guest's_neighbours": [{"to": "3 O", "distance_Å": 1.79, "stretching_constant_eV_per_Å2": 13.0}, {"to": "1 Mg", "distance_Å": 2.21, "stretching_constant_eV_per_Å2": 16.1}], "principal_stiffnesses_against_moving_that_atom_alone_eV_per_Å2": {"Al": [21.1, 21.1, 29.7]}}, "PBEsol": {"mean_conductivity_at_300_K_without_free_carriers_W_per_m_K": {"pure": 50.5, "1e17 per cm³": 50.5, "1e18 per cm³": 49.9, "1e19 per cm³": 45.4, "1e20 per cm³": 27.3, "1e21 per cm³": 9.24}, "defects_per_cm3_that_lower_it_by": {"a tenth": 9.8e+18, "half": 1.2e+20}, "with_1e20_defects_per_cm3": {"fall_at_300_K_percent": 46, "added_thermal_resistivity_at_300_K_m_K_per_kW": 17, "conductivity_at_300_K_with_part_of_the_scattering_W_per_m_K": {"the change of the bonds alone, as if the guest had no mass": 27.2}, "other_conductivities_W_per_m_K": {"at 200 K": {"pure": 81.1, "with_defects": 35.0}, "at 400 K": {"pure": 36.2, "with_defects": 22.5}, "at 600 K": {"pure": 22.3, "with_defects": 16.2}, "with boundaries that limit free paths to 20 nm, at 300 K": {"pure": 20.0, "with_defects": 13.2}, "with boundaries that limit free paths to 100 nm, at 300 K": {"pure": 33.5, "with_defects": 18.4}, "with boundaries that limit free paths to 1000 nm, at 300 K": {"pure": 44.8, "with_defects": 23.2}}, "below_which_half_of_the_heat_is_carried_by_relaxation_times_at_300_K": {"frequency_THz": {"pure": 6.9}, "free_path_nm": {"pure": 30}}, "mean_scattering_rates_of_phonons_at_300_K_per_ns": {"2 THz": {"by_the_defects": 10, "by_their_bonds_alone": 10, "in_the_pure_crystal": 55}, "3 THz": {"by_the_defects": 80, "by_their_bonds_alone": 75, "in_the_pure_crystal": 150}, "4 THz": {"by_the_defects": 420, "by_their_bonds_alone": 320, "in_the_pure_crystal": 290}, "6 THz": {"by_the_defects": 310, "by_their_bonds_alone": 320, "in_the_pure_crystal": 310}, "8 THz": {"by_the_defects": 270, "by_their_bonds_alone": 270, "in_the_pure_crystal": 350}, "12 THz": {"by_the_defects": 320, "by_their_bonds_alone": 330, "in_the_pure_crystal": 550}}}, "lowest_resonance": {"frequency_THz": 4.1}, "the_guest's_neighbours": [{"to": "3 O", "distance_Å": 1.8, "stretching_constant_eV_per_Å2": 12.3}, {"to": "1 Mg", "distance_Å": 2.21, "stretching_constant_eV_per_Å2": 15.1}], "principal_stiffnesses_against_moving_that_atom_alone_eV_per_Å2": {"Al": [20.0, 20.0, 27.1]}}}, "agreement": "At 300 K, 1e20 of these defects per cm³ lower the mean conductivity by 45% in r²SCAN, 46% in HSE06 and 46% in PBEsol. So the methods agree closely on the added resistivity, whose largest value is 1.02 times the smallest. The lowest resonance is at 3.9 THz in r²SCAN, 3.8 THz in HSE06 and 4.1 THz in PBEsol.", "structure": {"host": {"cell_in_Å": {"r²SCAN": {"a": 4.193}, "HSE06": {"a": 4.197}, "PBEsol": {"a": 4.208}}, "sites_in_r²SCAN": [["Mg", "4a", 0.0, 0.0, 0.0], ["O", "4b", 0.5, 0.5, 0.5]], "starting_structure": "a measured one from the Crystallography Open Database"}, "the_guest's_place_in_r²SCAN_as_fractions_of_the_cell": [0.127, 0.127, 0.873], "nearby_atoms_in_r²SCAN_in_Å_from_the_guest_with_x_along_a_and_y_in_the_plane_of_a_and_b": [["Al", 0.0, 0.0, 0.0], ["O", -0.36, 1.72, 0.36], ["O", 1.72, -0.36, 0.36], ["O", -0.36, -0.36, -1.72], ["Mg", -1.29, -1.29, 1.29], ["Mg", 1.74, 1.74, 0.52], ["Mg", -0.53, 1.74, -1.74], ["Mg", 1.74, -0.52, -1.74], ["O", 1.61, 1.61, -1.61], ["O", -0.6, -0.6, 2.91], ["O", -2.91, -0.6, 0.6], ["O", -0.6, -2.91, 0.6], ["Mg", -2.65, -0.53, -1.52], ["Mg", 1.52, -0.53, 2.65], ["Mg", 1.52, -2.65, 0.53], ["Mg", -0.53, -2.65, -1.52], ["Mg", -2.65, 1.52, 0.53], ["Mg", -0.53, 1.52, 2.65]]}, "notes": {"on all the methods": ["These values are for this defect alone, spread at random, with no clusters or precipitates. The higher concentrations may be far more than the crystal can dissolve.", "A charged defect comes with free carriers or with other defects that balance its charge, and their own scattering is left out, as is any heat that carriers conduct. For a shallow dopant, the free carriers can scatter more than the dopant does.", "The charge's pull on the ions is included only within the supercell. In 16 tests in r²SCAN, carrying it on to 11 Å by Coulomb's law typically raised the added resistivity by about 10% (from −4 to +21%), so it's probably a little low here, unless other charges screen that pull. The rates at the lowest frequencies typically rose by half, and at most nearly threefold, while some others fell. In 56 more tests it moved the lowest resonance by over 10% in about a tenth, and at most by a factor of two.", "Spin–orbit coupling is left out.", "In r²SCAN, the added resistivity at 1e20 per cm³ changes by 0.9% without the finest mesh of wavevectors, by relaxation times, and by 1.8% if the second neighbours' own force constants come from the strain alone.", "The pure crystal's own force constants and scattering rates were calculated once beforehand, in 138 core-hours, which the runs below leave out.", "VASP prints its BRMIX warning once in a charged cell's first, rough run, since that starts from neutral atoms' density. That one is harmless."]}, "run_times": ["r²SCAN relaxation in VASP, 2 runs (65 to 217 atoms): 550 to 1,383 s each on 32 vCPUs (AMD EPYC).", "r²SCAN relaxation in VASP (65 atoms): 58 s on 16 vCPUs (AMD EPYC).", "r²SCAN force constants in VASP (65 atoms): 1,239 s on 16 vCPUs (AMD EPYC).", "the change in the force constants, and the supercell's stability, 4 runs: 1 to 2 s each on 4 vCPUs (AMD EPYC, Intel Xeon).", "r²SCAN force constants in VASP, 3 runs (217 atoms): 1,430 to 3,084 s each on 32 vCPUs (AMD EPYC, Intel Xeon).", "the change in the force constants, matched between the supercells, 3 runs: 2 s each on 4 vCPUs (AMD EPYC).", "the T-matrix, and the Boltzmann equation in phono3py, 3 runs: 296 to 344 s each on 16 vCPUs (Intel Xeon).", "the scattering's phase shifts, for any resonances, 3 runs: 69 to 75 s each on 16 vCPUs (AMD EPYC, Intel Xeon).", "HSE06 relaxation in VASP (65 atoms): 169 s on 16 vCPUs (Intel Xeon).", "HSE06 force constants in VASP (65 atoms): 2,455 s on 16 vCPUs (Intel Xeon).", "PBEsol relaxation in VASP (65 atoms): 57 s on 16 vCPUs (AMD EPYC).", "PBEsol force constants in VASP (65 atoms): 466 s on 16 vCPUs (AMD EPYC)."]}